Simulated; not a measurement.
{"formula": "Ta3N5", "space_group": "Cmcm", "property": "relaxed structure and ground state", "method": {"name": "vdW-DF-cx", "program": "VASP 6.6.1", "in_general": "The crystal is relaxed with density functional theory in VASP, a plane-wave PAW code, using vdW-DF-cx, a nonlocal van der Waals functional, with spin. DFT starts from a learned potential's guess (PET-MAD or PET-OMat) where that lies near the starting structure, and from the starting structure too where the guess goes far. A few collinear magnetic orders are tried wherever a moment survives, and the relaxation keeps the starting symmetry unless such an order lowers it. All this is at 0 K, for perfectly ordered crystals, without zero-point energy, spin–orbit coupling or a Hubbard U. VASP gives the energies, forces and stresses, and our own optimiser moves the atoms and the cell, with the stress corrected for the finite cutoff."}, "values": {"volume_Å3_per_atom": 12.76, "density_g_per_cm3": 9.97, "formation_energy_eV_per_atom": -1.168, "band_gap_eV": 1.18, "least_direct_gap_eV": 1.43, "magnetic_order": "none"}, "structure": {"cell": {"a": 3.885, "b": 10.242, "c": 10.257}, "sites": [["Ta", "4c", 0, 0.1987, 0.25], ["Ta", "8f", 0, 0.1335, 0.5595], ["N", "4c", 0, 0.764, 0.25], ["N", "8f", 0, 0.0471, 0.1199], ["N", "8f", 0, 0.309, 0.0732]], "relaxed_in": "vdW-DF-cx", "starting_structure": "a measured one from the Crystallography Open Database", "before_relaxation": {"space_group": "Cmcm", "cell": {"a": 3.886, "b": 10.212, "c": 10.262}, "sites": [["Ta", "4c", 0, 0.1971, 0.25], ["Ta", "8f", 0, 0.1346, 0.5591], ["N", "4c", 0, 0.7632, 0.25], ["N", "8f", 0, 0.047, 0.1195], ["N", "8f", 0, 0.3086, 0.0738]]}}, "measured": ["Measured at 16 K: a = 3.886 Å, b = 10.212 Å and c = 10.262 Å (Acta Crystallographica C 47, 2291, 1991; COD 1005006). The relaxed volume is 0.2% larger. In the measured cell, the relaxed fractional coordinates put every atom within 0.02 Å of its measured place."], "notes_on_the_results": {"notes": ["Relaxed Ta₃N₅: space group Cmcm, 16 atoms in the primitive cell, 12.76 Å³ per atom, 9.97 g/cm³", "Neighbours: Ta1 has 6 N (4 at 2.05 and 2 at 2.14 Å) and 6 Ta (2 at 3.24 and 4 at 3.25 Å). Ta2 has 6 N at 1.95 to 2.25 Å and 6 Ta at 3.00 to 3.31 Å. N1 has 4 Ta (2 at 2.05 and 2 at 2.22 Å). N2 has 3 Ta (1 at 1.95, 1 at 2.04 and 1 at 2.05 Å). N3 has 4 Ta (2 at 2.03, 1 at 2.14 and 1 at 2.25 Å).", "Formation energy: −1.168 eV per atom, from bcc Ta (space group Im-3m) and N₂ molecules.", "Magnetism: no moments survive from a start with parallel spins.", "Band gap (vdW-DF-cx): 1.18 eV, indirect, from a point near k = (0.28, 0, 0) to the zone-boundary point k = (0, 1, 0). The least direct gap is 1.43 eV, at a point near k = (0, 0.5, 0). Here k is in the reciprocal axes of the conventional cell."]}, "run_times": {"this_calculation": ["VASP, vdW-DF-cx single point, 2 runs (16 atoms): 32 s (24 k-points, spin-polarised, light settings) and 60 s (96 k-points) on 32 vCPUs (AMD EPYC).", "The learned potential PET-OMat, finite-difference Hessian to precondition DFT's relaxation (16 atoms): 5 s on 4 vCPUs (AMD EPYC).", "VASP, vdW-DF-cx relaxation (16 atoms, 24 k-points, 3 steps): 94 s on 32 vCPUs (AMD EPYC).", "VASP, vdW-DF-cx single point with band energies (16 atoms, 48 k-points, bands at 117 k-points): 2.6 min on 32 vCPUs (AMD EPYC).", "Together these used 3.0 vCPU-hours."]}}